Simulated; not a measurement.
{"formula": "RbCoCl3", "space_group": "P6_3/mmc", "property": "Bader charges", "method": {"name": "r²SCAN+U+rVV10 (U = 2.3 eV on Co), with Bader's analysis of the density", "program": "our DFT code", "known_error": "In our tests on over 100 crystals, our DFT code's and VASP's mean charges of an element differed by 0.01 e in the median, and by about 0.3 e at most, in perchlorates, where our DFT code's match a calculation with all the electrons."}, "notes": ["A Bader charge is not an oxidation state: in a salt it's usually smaller, and in an alloy it also counts how the atoms share the space.", "Our own script averages the atoms' charges, and gives any maximum of the density on a bond between two like atoms of a non-metal or metalloid to those atoms.", "The remaining notes are on the crystal's structure and ground state.", "In our tests on five chlorides and bromides, the gap in r²SCAN with a U was up to 1.5 eV too narrow.", "r²SCAN+U+rVV10 can choose the wrong magnetic order, or give one to a crystal that really has none."], "values": {"mean_charges_e": {"Rb": 0.89, "Co": 1.25, "Cl": -0.71}, "mean_basin_volumes_Å3": {"Rb": 27.5, "Co": 10.2, "Cl": 28.6}}, "structure": {"cell": {"a": 6.951, "c": 5.897}, "sites": [["Rb", "2c", "1/3", "2/3", 0.25], ["Co", "2a", 0, 0, 0], ["Cl", "6h", 0.8378, 0.6756, 0.25]], "relaxed_in": "r²SCAN+U+rVV10 (U = 2.3 eV on Co)", "starting_structure": "a calculated one from the Materials Project"}, "ground_state": {"method": "r²SCAN+U+rVV10", "program": "our DFT code", "energy_above_hull_meV_per_atom": 0, "magnetic_order": "antiferromagnetic"}, "run_times": {"this_property": ["Our DFT code, r²SCAN+U+rVV10 single point with Bader charges (20 atoms, 126 k-points, spin-polarised): 46 s on 16 vCPUs (AMD EPYC)."]}}